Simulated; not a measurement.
{"formula": "MnRhIr6", "space_group": "P4/mmm", "property": "plasma frequency and Fermi velocity", "method": {"name": "r²SCAN", "program": "The DFT code and BoltzTraP2 26.3.1", "known_error": "In our tests on 28 metals, its plasma frequencies missed the measured ones by 13% in the median and were mostly too high, most of all in the magnets Fe and FeSn, at 1.7 and 2.6 times the measured."}, "notes": ["BoltzTraP2 interpolated the bands from 4075 irreducible k-points. The sums over the Fermi surface are at 300 K, without spin–orbit coupling. The plasma frequency is Drude's, unscreened. All electrons are taken to have one mean free path λ, which isn't calculated. Correlations that make electrons heavier are left out.", "These are the figures of the magnetic order that is given, and can change much with that order.", "The remaining notes are on the crystal's structure and ground state.", "r²SCAN can give a metal moments that are too large, or that the real one lacks, and can choose the wrong order."], "structure": {"cell": {"a": 3.826, "c": 7.654}, "sites": [["Mn", "1a", 0, 0, 0], ["Rh", "1b", 0, 0, 0.5], ["Ir", "1c", 0.5, 0.5, 0], ["Ir", "1d", 0.5, 0.5, 0.5], ["Ir", "4i", 0, 0.5, 0.2496]], "relaxed_in": "r²SCAN", "starting_structure": "a calculated one from the Alexandria database"}, "values": {"plasma_frequency_eV": 5.11, "rms_fermi_velocity_1e5_m_per_s": 3.72, "resistivity_times_mean_free_path_1e-16_ohm_m2": 8.02, "lowest_plasma_frequency_eV": 3.73, "highest_plasma_frequency_eV": 5.68, "resistivity_times_mean_free_path_along_best_axis_1e-16_ohm_m2": 6.68, "resistivity_times_mean_free_path_along_worst_axis_1e-16_ohm_m2": 13.4}, "ground_state": {"method": "r²SCAN", "program": "dft", "energy_above_hull_meV_per_atom": 30, "magnetic_order": "antiferromagnetic"}, "notes_on_the_results": {"notes": ["The plasma frequency is 5.68 eV in the ab plane and 3.73 along c, with a root mean square of 5.11. On their own k-mesh, these sums have 1.01 states per eV and atom at the Fermi level.", "The resistivity times λ is 6.68 × 10⁻¹⁶ Ω m² in the ab plane and 13.4 along c, with a harmonic mean of 8.02."]}, "run_times": {"this_property": ["r²SCAN single point with band energies, 28 runs (16 atoms, 392 k-points, spin-polarised): from 32 s (bands at 45 k-points) to 2.1 min (bands at 314 k-points) on 16 vCPUs, summing to 33 min.", "BoltzTraP2, band interpolation and Boltzmann transport, 5 runs (16 atoms): from 7 s (40 bands, 45 irreducible k-points) to 45 s (40 bands, 1,539 irreducible k-points) on 4 vCPUs (AMD EPYC), summing to 87 s.", "BoltzTraP2, band interpolation and Boltzmann transport (16 atoms, 40 bands, 4,075 irreducible k-points): 95 s on 32 vCPUs (Intel Xeon).", "Together these used 9.8 vCPU-hours."]}}